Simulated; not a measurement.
{"formula": "Zr2NiRuSb2", "space_group": "I-42d", "property": "Seebeck coefficient against doping and temperature", "of": {"carriers": "holes"}, "method": {"name": "Boltzmann equation at a constant relaxation time, on r²SCAN's bands with spin–orbit coupling", "program": "The DFT code and BoltzTraP2 26.3.1", "known_error": "In our tests on 18 doped crystals with gaps under 1 eV in r²SCAN, it missed 76 measured coefficients by 24 μV/K in the median, and nine in ten by under 100."}, "notes": ["In an intermetallic compound of a transition metal, HSE06 can make the gap far too wide.", "The undoped values hang on the gap, and the coefficient above all on the assumption that electrons and holes have the same relaxation time. At 300 K they hold only for a perfect crystal, since a real one's defects can outnumber so few carriers.", "Each mass is that of one parabolic band with as many holes and the same conductivity or Seebeck coefficient. Those are of the holes alone, and count the undoped crystal's own among them.", "The values without an axis are for grains of all orientations side by side.", "While one sign of carrier conducts, the coefficient depends on how the relaxation time changes with energy, and not on its length. The second set of values has scattering in proportion to the density of states, which in doped crystals missed measurements by more, nearly always falling short, and sometimes had the wrong sign.", "Doping only moves the Fermi level in the static crystal's bands, which is crude at 10²¹ per cm³. Phonon drag and polarons are left out, and whether the crystal can be so doped or so heated isn't calculated."], "caution": "Some of these results are doubtful; see the notes after them.", "structure": {"cell": {"a": 6.215, "c": 12.415}, "sites": [["Zr", "8d", 0.2473, 0.25, 0.125], ["Ni", "4a", 0, 0, 0], ["Ru", "4b", 0, 0, 0.5], ["Sb", "8d", 0.7535, 0.25, 0.125]], "relaxed_in": "r²SCAN", "starting_structure": "a calculated one from the Open Quantum Materials Database"}, "values": {"net_doping_per_cm3": [1e+18, 1e+19, 1e+20, 1e+21], "seebeck_coefficient_microvolt_per_K": {"300 K": [458, 269, 137, 107], "600 K": [581, 464, 291, 171], "900 K": [-44, 347, 378, 213]}, "seebeck_coefficient_with_scattering_by_density_of_states_microvolt_per_K": {"300 K": [373, 184, 45, -24], "600 K": [454, 308, 130, 13], "900 K": [-130, 187, 211, 63]}, "seebeck_coefficient_by_axis_microvolt_per_K": {"a": {"300 K": [464, 275, 141, 113], "600 K": [578, 473, 299, 175], "900 K": [-78, 330, 384, 217]}, "c": {"300 K": [446, 258, 128, 91], "600 K": [588, 443, 271, 157], "900 K": [79, 398, 362, 201]}}, "conductivity_over_relaxation_time_1e18_per_ohm_m_s": {"300 K": [0.037, 0.36, 3.0, 21], "600 K": [0.028, 0.25, 2.3, 18], "900 K": [0.2, 0.25, 1.8, 15]}, "conductivity_over_relaxation_time_by_axis_1e18_per_ohm_m_s": {"a": {"300 K": [0.036, 0.36, 3.1, 23], "600 K": [0.029, 0.26, 2.5, 20], "900 K": [0.23, 0.28, 1.9, 17]}, "c": {"300 K": [0.039, 0.37, 2.9, 17], "600 K": [0.025, 0.23, 2.0, 14], "900 K": [0.13, 0.2, 1.5, 12]}}, "undoped_seebeck_coefficient_microvolt_per_K": {"300 K": 3, "600 K": -78, "900 K": -103}, "undoped_seebeck_coefficient_with_scattering_by_density_of_states_microvolt_per_K": {"300 K": 474, "600 K": -3, "900 K": -174}, "undoped_seebeck_coefficient_by_axis_microvolt_per_K": {"a": {"300 K": -122, "600 K": -133, "900 K": -136}, "c": {"300 K": 329, "600 K": 96, "900 K": 19}}, "undoped_conductivity_over_relaxation_time_1e18_per_ohm_m_s": {"300 K": 8.3e-06, "600 K": 0.012, "900 K": 0.2}, "undoped_conductivity_over_relaxation_time_by_axis_1e18_per_ohm_m_s": {"a": {"300 K": 9e-06, "600 K": 0.014, "900 K": 0.24}, "c": {"300 K": 6.9e-06, "600 K": 0.0086, "900 K": 0.13}}, "undoped_carriers_of_each_sign_per_cm3": {"300 K": 110000000000000.0, "600 K": 2.1e+17, "900 K": 4.1e+18}, "fermi_level_below_the_valence_band_top_eV": {"300 K": [-0.07, 0.0, 0.09, 0.21], "600 K": [-0.22, -0.11, 0.02, 0.17], "900 K": [-0.32, -0.25, -0.08, 0.12]}, "conductivity_mass_in_electron_masses": {"300 K": [0.76, 0.78, 0.93, 1.4], "600 K": [1.1, 1.1, 1.2, 1.6], "900 K": [1.5, 1.6, 1.6, 1.8]}, "seebeck_mass_in_electron_masses": {"300 K": [0.76, 0.8, 1.2, 3.9], "600 K": [1.8, 1.9, 2.2, 3.7], "900 K": [2.9, 2.9, 3.0, 3.6]}, "highest_power_factor_over_relaxation_time_1e10_W_per_m_K2_s": {"300 K": 23, "600 K": 53, "900 K": 70}, "doping_at_that_power_factor_per_cm3": {"300 K": 1e+21, "600 K": 1e+21, "900 K": 1e+21}, "seebeck_coefficient_at_that_power_factor_microvolt_per_K": {"300 K": 107, "600 K": 171, "900 K": 213}, "gap_of_these_bands_eV": 0.63}, "ground_state": {"method": "r²SCAN", "program": "dft", "energy_above_hull_meV_per_atom": 0, "magnetic_order": "none"}, "notes_on_the_results": {"notes": ["The undoped crystal's own electrons and holes change the coefficient by 10 μV/K or more up to 10¹⁸ per cm³ at 600 K and up to 10¹⁹ at 900 K, and the second set's often at heavier doping and lower temperature too. Those values, of which some even have their sign reversed, hang on the gap, and on giving electrons and holes the same relaxation time. HSE06 gives these bands a gap of 0.83 eV.", "The bands have a gap of 0.63 eV, against a gap of 0.63 eV without spin–orbit coupling.", "Within 0.3 eV of their top, the valence bands have maxima at Γ (one valley), at Γ (one valley, 0.17 eV lower), at the zone-boundary point k = (0.5, 0.5, 0.5) (one valley, shared by 3 bands of one spin, 0.20 eV lower), at the zone-boundary point k = (0.5, 0.5, 0) (one valley, in one spin–orbit branch, 0.22 eV lower) and further off at other points. Here k is in the reciprocal axes of the conventional cell. Valleys with a barrier of under 15 meV between them count as one. Where the coupling parts the spins, a valley that is named for a point may lie beside it. Where two bands cross, the interpolation can make the crossing look like a valley.", "The sums count the calculated bands' states within 1.2 eV of the band edges, with BoltzTraP2's limit on the Fermi function's argument (fd._FD_XMAX) set to 60. For the second set, our script finds the mean squared velocity at each energy in bins of 0.005 meV, on up to eight randomly shifted k-meshes.", "BoltzTraP2 interpolated the bands from 141 k-points that symmetry leaves distinct, and misses further points near the edges by about 2 meV. As a check, the sums were repeated with those further points in the interpolation, with other random shifts. That changes the given tables of Seebeck coefficients and conductivities by 10% or less, with a coefficient's size taken as at least 86 μV/K and at most 500.", "The highest power factor is sought among the dopings of 10¹⁷ to 10²¹ per cm³ that give the coefficient the carriers' own sign, and leave the Fermi level within 0.5 eV of the gap. At 300, 600 and 900 K it is still rising at one of those limits.", "The remaining notes are on the crystal's structure and ground state.", "Without spin–orbit coupling, a narrow gap in r²SCAN of a compound of Sb, Te, Hg or Tl can be too wide as well as too narrow."]}, "run_times": {"this_property": ["r²SCAN+SOC single point with band energies, 3 runs (12 atoms, 75 k-points): from 28 s (bands at 22 k-points) to 1.7 min (bands at 96 k-points) on 16 vCPUs (Intel Xeon), summing to 3.1 min.", "BoltzTraP2, band interpolation and Boltzmann transport, 2 runs (12 atoms, 28 bands): 30 s (141 irreducible k-points) and 33 s (173 irreducible k-points) on 4 vCPUs (AMD EPYC).", "BoltzTraP2, band interpolation and search for valleys (12 atoms, 28 bands, 141 irreducible k-points): 2 s on 4 vCPUs (AMD EPYC).", "Together these used 53 vCPU-minutes."]}}